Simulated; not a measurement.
{"material": "amorphous SiO₂/largely crystalline HfO₂ with an oxide layer of Ag, at 10.9×10¹⁴ cations/cm²", "family": "thinner and thicker dipole layers between amorphous silica and largely crystalline hafnia", "design": {"dopant": "Ag", "codopant": null, "share": 50, "cations": 12}, "added_cations_1e14_per_cm2": {"Ag": 10.88}, "method": "Learned potentials made this structure. NEP89 quenched the two films, and PET-MAD relaxed them, and then, with every mass set to 25 u, melted the middle of the stack at 5000 K, held it at 3200 K for 4.5 ps, cooled it to 1400 K in 9 ps and then to 100 K, and relaxed it. r²SCAN at 500 eV (PAW, Γ point, dipole correction) then relaxed it for up to 12 steps, towards 0.12 eV/Å. Atoms tagged 0 stayed where the potentials put them, and those tagged 2 moved as one body. The undoped stacks' and crystalline oxides' values were calculated beforehand in the DFT code, with the same PAW files. A threshold shift is the vacuum step of a blank, which is the same stack with a layer of HfO₂, less this stack's. The blank's layer has as many cations as this one. What HSE06 adds to the blank is taken from a blank with eight. No cell was tested for whether bonds still join the silica to the hafnia.", "check_against_measurements": "At this dose the method failed its check. With La, Al and Y, mean shifts from the blank were 0.37 V off, where predicting no shift gives 0.29, though the three came out in the measured order. From the stack with no layer, which wasn't the check's zero, they were 0.20 V off. The measured values were interpolated or scaled from other doses, and the other elements and quantities are unchecked at this one. No measured shift was compared for Ag.", "limits": "There is no silicon channel, gate metal or fixed charge, and the layer was put at the interface by hand. The potentials have no explicit long-range electrostatics. PET-MAD's energies favour large dipoles more than r²SCAN's do, so it probably exaggerates differences between layers. The slab's free faces can set its gap. The melt's height is fixed by an assumed volume for each oxide, which the added thickness mostly repeats.", "note": "This is one small glass. Its step scatters from glass to glass by 0.6 to 1.2 V, depending on the layer, so only the mean of many is a prediction. A state's shares are as the DFT code divides it among the atoms, and another division would give other shares.", "zero_of_the_shifts": "The blank only adds HfO₂ to HfO₂, which should shift nothing, yet its vacuum step lies 0.41 ± 0.05 V from that of the stack with no layer, for an unknown cause. So the zero of these shifts is unsure by about that much, and those from the blank were mostly more negative than the measured ones.", "threshold_shift_of_all_cells_V": {"mean": -1.134, "standard_error": 0.082, "cells": 111, "mean_from_the_stack_with_no_layer": -0.73}, "r2SCAN": {"vacuum_step_hafnia_less_silica_eV": -0.616, "slab_gap_eV": 0.994, "highest_filled_state_shares": {"O": 0.34, "Si": 0.02, "Hf": 0.0, "Ag": 0.63}, "lowest_empty_state_shares": {"O": 0.34, "Si": 0.01, "Hf": 0.03, "Ag": 0.62}, "threshold_shift_V": -0.842, "largest_force_left_eV_per_angstrom": 0.126, "dopants": {"Ag": {"effective_coordination_number": 2.56, "oxygen_bond_angstrom": 2.241, "share_of_its_oxygens_on_Si": 0.48, "share_of_its_oxygens_on_Hf": 0.62}}, "Si_O_Si_bridges": 43, "oxygens_on_one_Si": 9, "O_O_bonds": 0}, "structure_from_the_learned_potentials": {"cell_angstrom": [10.5, 10.5, 29.0], "elements": "O O O O O O O O O Si O O Si Si O Si Si Si O O O O O O O Si O O O O O Si O O O O O O O O O O Si Si Si O Si O O O Si O O O Si Si O O Si Si Si O Si O Si Si O O Si O Si Si O Hf O O O O O O O Hf Hf O O O Hf Hf O Hf O O O Hf Hf O Hf O O O Hf O O O O O O Hf O O O O Hf O O Hf O Hf Hf O O O O Hf O Hf O O O O O Hf O Hf Hf O Hf Hf O Hf O Hf O O Ag Ag Ag Ag O O O Ag O Ag Ag O O Ag Ag Ag Ag Ag", "tags": "100100010010101110101101110110001101111000110010000000101110111110110000222121121221112121122211111112121211212221111122122112111222221221222122111111111111111111", "positions_angstrom": [[4.382, 1.119, 9.139], [7.977, 2.748, 6.644], [0.426, 9.484, 7.226], [3.134, 9.948, 12.719], [2.584, 2.646, 5.516], [4.185, 0.449, 5.977], [9.515, 9.741, 5.039], [1.634, 5.907, 9.659], [2.039, 4.202, 7.542], [7.746, 1.691, 7.839], [9.634, 3.259, 12.987], [6.371, 1.012, 7.382], [2.802, 1.301, 9.155], [0.568, 9.525, 5.599], [6.495, 6.089, 12.339], [5.391, 5.373, 9.425], [1.471, 6.573, 11.139], [9.56, 9.828, 8.014], [6.481, 10.24, 10.031], [1.297, 8.131, 5.102], [8.711, 6.275, 9.785], [1.932, 1.674, 10.344], [8.597, 4.931, 5.402], [8.769, 0.508, 11.267], [7.538, 2.052, 9.42], [9.062, 2.846, 14.437], [0.085, 3.268, 6.014], [7.86, 8.084, 11.339], [5.896, 6.864, 9.918], [8.351, 9.051, 7.258], [9.152, 0.88, 7.844], [5.559, 10.349, 6.635], [3.999, 5.344, 12.97], [10.474, 7.352, 11.316], [2.138, 6.81, 7.278], [2.286, 3.555, 14.016], [9.598, 8.97, 9.424], [7.699, 1.906, 14.202], [1.467, 5.377, 12.213], [9.245, 4.48, 7.986], [2.243, 1.184, 7.668], [7.773, 6.522, 7.353], [9.156, 7.746, 10.382], [3.653, 8.888, 11.69], [9.147, 3.828, 6.478], [1.614, 5.299, 5.219], [5.372, 4.854, 12.34], [8.038, 7.598, 5.016], [1.598, 0.23, 5.266], [6.657, 4.666, 8.613], [1.607, 3.85, 6.024], [4.051, 5.562, 8.536], [10.165, 6.702, 6.382], [6.602, 9.758, 5.495], [6.275, 2.121, 13.403], [1.216, 6.734, 5.943], [6.109, 3.741, 13.2], [5.192, 8.33, 12.051], [5.058, 10.1, 9.308], [2.69, 1.112, 6.099], [6.348, 7.429, 11.39], [2.637, 7.618, 11.468], [7.368, 0.996, 10.698], [3.866, 9.392, 10.131], [2.469, 5.054, 13.491], [8.066, 5.465, 8.534], [5.107, 4.496, 10.762], [6.408, 1.594, 11.858], [8.619, 6.443, 5.98], [5.19, 9.317, 7.867], [2.451, 5.576, 8.29], [8.099, 9.102, 5.646], [5.56, 3.879, 22.166], [4.091, 7.379, 23.554], [2.795, 2.132, 23.929], [1.649, 4.121, 18.21], [5.237, 9.129, 23.979], [6.93, 5.562, 20.282], [4.118, 8.401, 15.86], [8.09, 3.88, 21.976], [8.279, 7.338, 15.236], [6.677, 5.629, 22.457], [1.426, 2.132, 22.454], [1.62, 2.163, 20.412], [9.528, 5.525, 20.273], [1.184, 8.766, 16.247], [1.428, 9.131, 22.451], [0.442, 5.734, 18.751], [10.488, 2.129, 23.98], [2.589, 0.432, 19.786], [4.604, 4.192, 19.289], [2.796, 9.134, 23.926], [2.794, 5.635, 23.927], [4.09, 0.379, 23.556], [8.319, 3.934, 19.746], [3.753, 1.886, 18.986], [2.747, 3.732, 19.797], [1.477, 0.347, 18.177], [7.443, 6.597, 17.863], [0.245, 6.168, 16.689], [2.638, 7.133, 16.249], [2.84, 7.381, 21.969], [1.47, 9.128, 20.249], [5.235, 5.628, 23.979], [8.647, 4.217, 15.226], [8.045, 5.632, 23.933], [6.718, 2.199, 20.34], [5.666, 2.369, 18.71], [0.31, 3.881, 22.167], [7.34, 9.042, 20.239], [0.311, 7.381, 22.166], [10.489, 9.131, 23.979], [9.341, 7.38, 23.559], [9.39, 4.5, 18.058], [9.164, 2.112, 19.626], [5.582, 5.641, 18.258], [6.836, 3.859, 18.088], [0.571, 9.082, 18.158], [4.089, 3.878, 23.557], [8.091, 0.38, 21.974], [9.27, 10.086, 18.248], [8.047, 2.132, 23.934], [8.092, 7.379, 21.975], [8.851, 5.722, 16.473], [1.912, 5.65, 20.299], [6.678, 2.131, 22.459], [4.874, 7.034, 19.398], [6.627, 0.681, 18.21], [2.007, 7.366, 18.276], [2.84, 0.381, 21.97], [5.562, 0.381, 22.167], [9.343, 0.379, 23.558], [0.312, 0.38, 22.163], [1.426, 5.632, 22.453], [3.155, 7.699, 19.926], [5.237, 2.13, 23.984], [6.678, 9.13, 22.456], [8.044, 0.421, 19.623], [5.564, 7.38, 22.166], [9.34, 3.88, 23.56], [8.046, 9.133, 23.932], [8.135, 7.183, 19.84], [2.838, 3.881, 21.972], [10.488, 5.631, 23.981], [10.446, 2.144, 17.662], [4.544, 10.181, 14.888], [8.476, 9.221, 16.371], [8.627, 5.024, 12.323], [9.872, 7.57, 18.896], [3.964, 9.49, 19.551], [2.169, 6.205, 14.581], [0.472, 0.052, 15.4], [4.171, 5.901, 16.884], [2.696, 1.531, 13.255], [6.147, 7.749, 15.429], [5.059, 1.558, 14.235], [10.083, 1.925, 15.309], [1.874, 3.617, 16.132], [9.06, 10.435, 13.376], [0.234, 1.859, 11.718], [5.264, 9.475, 17.615], [9.637, 7.542, 13.593]]}, "structure_after_r2SCAN": {"cell_angstrom": [10.5, 10.5, 29.0], "elements": "O O O O O O O O O Si O O Si Si O Si Si Si O O O O O O O Si O O O O O Si O O O O O O O O O O Si Si Si O Si O O O Si O O O Si Si O O Si Si Si O Si O Si Si O O Si O Si Si O Hf O O O O O O O Hf Hf O O O Hf Hf O Hf O O O Hf Hf O Hf O O O Hf O O O O O O Hf O O O O Hf O O Hf O Hf Hf O O O O Hf O Hf O O O O O Hf O Hf Hf O Hf Hf O Hf O Hf O O Ag Ag Ag Ag O O O Ag O Ag Ag O O Ag Ag Ag Ag Ag", "tags": "100100010010101110101101110110001101111000110010000000101110111110110000222121121221112121122211111112121211212221111122122112111222221221222122111111111111111111", "positions_angstrom": [[4.37, 1.086, 9.148], [7.977, 2.748, 6.644], [0.426, 9.484, 7.226], [3.059, 9.805, 12.712], [2.584, 2.646, 5.516], [4.185, 0.449, 5.977], [9.515, 9.741, 5.039], [1.61, 5.854, 9.631], [2.039, 4.202, 7.542], [7.746, 1.691, 7.839], [9.421, 3.37, 12.805], [6.371, 1.012, 7.382], [2.812, 1.366, 9.143], [0.568, 9.525, 5.599], [6.446, 6.066, 12.376], [5.394, 5.369, 9.427], [1.46, 6.533, 11.1], [9.56, 9.828, 8.014], [6.496, 10.198, 9.978], [1.297, 8.131, 5.102], [8.713, 6.291, 9.753], [1.958, 1.817, 10.314], [8.597, 4.931, 5.402], [8.766, 0.538, 11.177], [7.501, 2.062, 9.399], [9.011, 2.661, 14.192], [0.085, 3.268, 6.014], [7.883, 8.036, 11.369], [5.902, 6.848, 9.939], [8.351, 9.051, 7.258], [9.152, 0.88, 7.844], [5.559, 10.349, 6.635], [3.989, 5.206, 12.977], [10.528, 7.346, 11.237], [2.138, 6.81, 7.278], [2.202, 3.406, 13.853], [9.583, 8.972, 9.421], [7.69, 1.689, 14.0], [1.448, 5.302, 12.139], [9.245, 4.48, 7.986], [2.243, 1.184, 7.668], [7.773, 6.522, 7.353], [9.175, 7.728, 10.388], [3.661, 8.798, 11.674], [9.147, 3.828, 6.478], [1.614, 5.299, 5.219], [5.392, 4.794, 12.33], [8.038, 7.598, 5.016], [1.598, 0.23, 5.266], [6.657, 4.666, 8.613], [1.607, 3.85, 6.024], [4.051, 5.562, 8.536], [10.165, 6.702, 6.382], [6.602, 9.758, 5.495], [6.252, 2.034, 13.3], [1.216, 6.734, 5.943], [6.144, 3.664, 13.15], [5.217, 8.322, 12.054], [5.048, 10.068, 9.316], [2.69, 1.112, 6.099], [6.373, 7.39, 11.414], [2.706, 7.488, 11.433], [7.348, 0.974, 10.65], [3.872, 9.342, 10.134], [2.437, 4.917, 13.393], [8.066, 5.465, 8.534], [5.11, 4.472, 10.749], [6.299, 1.516, 11.757], [8.619, 6.443, 5.98], [5.19, 9.317, 7.867], [2.451, 5.576, 8.29], [8.099, 9.102, 5.646], [5.571, 3.684, 21.927], [4.102, 7.185, 23.314], [2.806, 1.938, 23.689], [1.69, 3.996, 17.962], [5.248, 8.934, 23.74], [6.94, 5.369, 20.055], [4.234, 8.258, 15.576], [8.101, 3.686, 21.737], [8.213, 6.925, 14.922], [6.688, 5.434, 22.218], [1.437, 1.937, 22.214], [1.642, 1.977, 20.166], [9.525, 5.322, 20.048], [1.28, 8.61, 15.987], [1.438, 8.936, 22.212], [0.415, 5.555, 18.525], [10.499, 1.934, 23.741], [2.606, 0.247, 19.535], [4.624, 3.989, 19.075], [2.807, 8.939, 23.687], [2.805, 5.44, 23.688], [4.101, 0.184, 23.317], [8.336, 3.712, 19.548], [3.78, 1.694, 18.748], [2.752, 3.544, 19.56], [1.461, 0.147, 17.941], [7.456, 6.456, 17.704], [-0.009, 6.127, 16.541], [2.86, 6.994, 16.074], [2.851, 7.186, 21.73], [1.493, 8.944, 20.0], [5.246, 5.434, 23.74], [8.562, 3.86, 15.19], [8.056, 5.437, 23.693], [6.719, 2.01, 20.087], [5.681, 2.194, 18.447], [0.321, 3.687, 21.928], [7.328, 8.862, 19.997], [0.322, 7.187, 21.927], [10.5, 8.936, 23.74], [9.352, 7.186, 23.32], [9.443, 4.233, 17.872], [9.183, 1.889, 19.396], [5.622, 5.457, 18.128], [6.882, 3.708, 17.869], [0.571, 8.884, 17.916], [4.1, 3.684, 23.318], [8.102, 0.186, 21.735], [9.258, 9.855, 17.974], [8.058, 1.938, 23.694], [8.103, 7.185, 21.735], [8.687, 5.425, 16.339], [1.909, 5.469, 20.059], [6.689, 1.936, 22.22], [4.867, 6.858, 19.212], [6.656, 0.523, 17.949], [2.037, 7.167, 17.997], [2.851, 0.186, 21.731], [5.573, 0.186, 21.927], [9.354, 0.185, 23.318], [0.323, 0.186, 21.923], [1.436, 5.438, 22.214], [3.13, 7.513, 19.694], [5.248, 1.935, 23.744], [6.689, 8.936, 22.217], [8.045, 0.228, 19.368], [5.575, 7.185, 21.926], [9.351, 3.685, 23.321], [8.057, 8.938, 23.692], [8.171, 7.017, 19.65], [2.849, 3.686, 21.733], [10.498, 5.436, 23.742], [10.33, 1.904, 17.302], [4.664, 10.134, 14.816], [8.375, 8.861, 16.188], [8.907, 5.519, 13.075], [9.953, 7.443, 18.859], [3.964, 9.29, 19.276], [2.1, 6.036, 14.524], [0.621, -0.061, 15.178], [4.299, 5.73, 16.667], [2.605, 1.358, 13.188], [6.176, 7.569, 14.998], [5.014, 1.527, 14.146], [10.17, 1.75, 14.896], [1.844, 3.387, 15.948], [9.442, 10.327, 13.061], [0.322, 2.362, 11.574], [5.471, 9.133, 17.474], [10.382, 7.61, 14.413]]}, "run_times": ["melt and quench of 2 cells with the learned potential PET-MAD, 64 runs (162 atoms): 2,714 to 6,648 s each on 4 vCPUs (AMD EPYC, Intel Xeon).", "r²SCAN relaxation, 126 runs (162 atoms): 126 to 1,139 s each on 16 vCPUs (AMD EPYC, Intel Xeon).", "HSE06 single point, 3 runs (162 atoms): 479 to 527 s each on 16 vCPUs (AMD EPYC)."]}